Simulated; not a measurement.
{"formula": "Ba3Al10TiO20", "space_group": "C2/m", "property": "band gap under pressure", "method": {"name": "r²SCAN, from cells of slightly less and more volume with the shape and atoms relaxed, at 0 K", "program": "dft", "known_error": "In our tests of r²SCAN on nine mostly stiff crystals without moments, the gap's dE/d ln V was on average 1.0 eV from the measured one and its dE/dP 7 meV per GPa, though a soft crystal's error per GPa can be many times that."}, "notes": ["The remaining notes are on the crystal's structure and ground state.", "In a wide-gap oxide of Ti, V, Nb, Ta, Mo or W, the gap in r²SCAN is typically 0 to 15% below the measured edge of absorption, by our tests."], "values": {"gap_slope_with_pressure_meV_per_GPa": 15.8, "gap_slope_with_log_volume_eV": -2.11, "least_direct_gap_slope_with_log_volume_eV": -1.88, "hydrostatic_bulk_modulus_GPa": 133}, "structure": {"cell": {"a": 15.604, "b": 11.39, "c": 4.982, "beta": 107.88}, "sites": [["Ba", "2a", 0, 0, 0], ["Ba", "4i", 0.2785, 0, 0.2514], ["Al", "4h", 0, 0.3637, 0.5], ["Al", "8j", 0.1366, 0.2863, 0.1637], ["Al", "8j", 0.1466, 0.1396, 0.6589], ["Ti", "2b", 0, 0.5, 0], ["O", "4i", 0.1061, 0, 0.5339], ["O", "4i", 0.4372, 0, 0.6066], ["O", "8j", 0.071, 0.3769, 0.8875], ["O", "8j", 0.0849, 0.2552, 0.4328], ["O", "8j", 0.1387, 0.1509, 0.0015], ["O", "8j", 0.2392, 0.3563, 0.3111]], "relaxed_in": "r²SCAN", "starting_structure": "a calculated one from the Materials Project"}, "ground_state": {"method": "r²SCAN", "program": "dft", "energy_above_hull_meV_per_atom": 9, "band_gap_eV": 3.76, "magnetic_order": "none"}, "notes_on_the_results": {"notes": ["With 2% less and more volume (steps of 0.02 in ln V), and the shape and atoms relaxed, the pressure changes by +2.77 and −2.55 GPa, which is a bulk modulus of 133 GPa. Each 1% of volume changes a by 0.41%, b by 0.31% and c by 0.30%, and the angles too.", "The r²SCAN gap changes by +40 meV when squeezed and by −44 meV when stretched, so dE/d ln V is −2.11 eV and dE/dP is 15.8 meV per GPa.", "The least direct gap changes by +34 meV when squeezed and by −42 meV when stretched, so its dE/d ln V is −1.88 eV and its dE/dP is 14.1 meV per GPa."]}, "run_times": {"this_property": ["r²SCAN relaxation in a fixed cell, 7 runs (34 atoms, 96 k-points): from 19 s (1 step) to 39 s (5 steps) on 16 vCPUs (AMD EPYC), summing to 3.5 min.", "r²SCAN single point with band energies, 3 runs (34 atoms, 24 k-points, bands at 50 k-points): 14 to 15 s each on 16 vCPUs (AMD EPYC), summing to 44 s.", "Together these used 68 vCPU-minutes."]}}